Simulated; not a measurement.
{"formula": "SrPd3Zn9", "space_group": "C2/m", "property": "electric field gradients and quadrupole couplings", "method": {"name": "r²SCAN", "program": "our DFT code", "known_error": "In our tests on 74 crystals, 83 quadrupole couplings of various elements lay typically 10% from the measured ones, and within 25% four times in five, though small ones can be far off."}, "notes": ["The gradients are for atoms at rest. Vzz is the tensor's principal value of largest size. A coupling is the size of eQVzz/h, for the isotope's tabulated quadrupole moment Q (Stone, IAEA, INDC(NDS)-0833, 2021). A site's number counts its element's sites in the structure's order."], "caution": "Some of these results are doubtful; see the notes after them.", "values": {"sites": {"Sr": {"Vzz_1e21_V_per_m2": 4.28, "asymmetry": 0.52, "isotope": "87Sr", "quadrupole_coupling_size_MHz": 31.6, "highest_NQR_line_MHz": 5.15}, "Pd1": {"Vzz_1e21_V_per_m2": 2.22, "asymmetry": 0.12, "isotope": "105Pd", "quadrupole_coupling_size_MHz": 35.5, "highest_NQR_line_MHz": 10.6}, "Pd2": {"Vzz_1e21_V_per_m2": -8.22, "asymmetry": 0.26, "isotope": "105Pd", "quadrupole_coupling_size_MHz": 131, "highest_NQR_line_MHz": 38.8}, "Zn1": {"Vzz_1e21_V_per_m2": 3.75, "asymmetry": 0.98, "isotope": "67Zn", "quadrupole_coupling_size_MHz": 11.1, "highest_NQR_line_MHz": 2.94}, "Zn2": {"Vzz_1e21_V_per_m2": -5.5, "asymmetry": 0.53, "Vzz_axis": "at 38° to its shortest bond (to Zn)", "isotope": "67Zn", "quadrupole_coupling_size_MHz": 16.2, "highest_NQR_line_MHz": 4.64}, "Zn3": {"Vzz_1e21_V_per_m2": -3.98, "asymmetry": 0.54, "Vzz_axis": "at 85° to its shortest bond (to Zn)", "isotope": "67Zn", "quadrupole_coupling_size_MHz": 11.7, "highest_NQR_line_MHz": 3.35}}}, "structure": {"cell": {"a": 5.298, "b": 12.513, "c": 6.788, "beta": 111.04}, "sites": [["Sr", "2a", 0, 0, 0], ["Pd", "2c", 0, 0, 0.5], ["Pd", "4e", 0.25, 0.25, 0], ["Zn", "2d", 0, 0.5, 0.5], ["Zn", "8j", 0.1078, 0.386, 0.2283], ["Zn", "8j", 0.1518, 0.1797, 0.3479]], "relaxed_in": "r²SCAN", "starting_structure": "a calculated one from the Alexandria database"}, "ground_state": {"method": "r²SCAN", "program": "our DFT code", "energy_above_hull_meV_per_atom": 56, "magnetic_order": "none"}, "notes_on_the_results": {"notes": ["The gradient at Pd1 and Pd2 is what is left of large parts that cancel. In our repeats of gradients over 0.3 × 10²¹ V/m² that passed our other checks, our DFT code's and VASP's sizes differed by over a quarter at 3 of 36 sites of Pd and 12 of 55 of Pt.", "At Sr, Pd1 and Pd2, a coarser mesh of k-points may change the gradient by up to a quarter, or by 0.04 × 10²¹ V/m² where it is small.", "Where the asymmetry is near 1, Vzz's sign and axis say little."]}, "run_times": {"this_property": ["Our DFT code, r²SCAN single point with electric field gradients, 2 runs (13 atoms): 18 s (450 k-points) and 28 s (900 k-points) on 16 vCPUs (AMD EPYC)."]}}